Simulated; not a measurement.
{"formula": "Ca2Pt4GeAs3", "space_group": "P-4m2", "property": "plasma frequency and Fermi velocity", "method": {"name": "r²SCAN", "program": "The DFT code and BoltzTraP2 26.3.1", "known_error": "In our tests on 28 metals, its plasma frequencies missed the measured ones by 13% in the median and were mostly too high, most of all in the magnets Fe and FeSn, at 1.7 and 2.6 times the measured."}, "notes": ["BoltzTraP2 interpolated the bands from 276 irreducible k-points. The sums over the Fermi surface are at 300 K, without spin–orbit coupling. The plasma frequency is Drude's, unscreened. All electrons are taken to have one mean free path λ, which isn't calculated. Correlations that make electrons heavier are left out."], "structure": {"cell": {"a": 4.352, "c": 10.083}, "sites": [["Ca", "2g", 0, 0.5, 0.2468], ["Pt", "1a", 0, 0, 0], ["Pt", "1b", 0.5, 0.5, 0], ["Pt", "2g", 0, 0.5, 0.6254], ["Ge", "1c", 0.5, 0.5, 0.5], ["As", "1d", 0, 0, 0.5], ["As", "2g", 0, 0.5, 0.8672]], "relaxed_in": "r²SCAN", "starting_structure": "a calculated one from the Alexandria database"}, "values": {"plasma_frequency_eV": 4.2, "rms_fermi_velocity_1e5_m_per_s": 4.68, "resistivity_times_mean_free_path_1e-16_ohm_m2": 14.4, "lowest_plasma_frequency_eV": 3.57, "highest_plasma_frequency_eV": 4.48, "resistivity_times_mean_free_path_along_best_axis_1e-16_ohm_m2": 12.8, "resistivity_times_mean_free_path_along_worst_axis_1e-16_ohm_m2": 19.4}, "ground_state": {"method": "r²SCAN", "program": "dft", "energy_above_hull_meV_per_atom": 123, "magnetic_order": "none"}, "notes_on_the_results": {"notes": ["The plasma frequency is 4.48 eV in the ab plane and 3.57 along c, with a root mean square of 4.20. On their own k-mesh, these sums have 0.59 states per eV and atom at the Fermi level.", "The resistivity times λ is 12.8 × 10⁻¹⁶ Ω m² in the ab plane and 19.4 along c, with a harmonic mean of 14.4."]}, "run_times": {"this_property": ["r²SCAN single point with band energies (10 atoms, 256 k-points, bands at 50 k-points): 51 s on 4 vCPUs (Intel Xeon).", "r²SCAN single point with band energies, 4 runs (10 atoms, 256 k-points): from 12 s (bands at 126 k-points) to 62 s (bands at 276 k-points) on 16 vCPUs (Intel Xeon), summing to 3.0 min.", "BoltzTraP2, band interpolation and Boltzmann transport, 3 runs (10 atoms, 6 bands): from 6 s (50 irreducible k-points) to 6 s (276 irreducible k-points) on 4 vCPUs (AMD EPYC), summing to 18 s.", "Together these used 52 vCPU-minutes."]}}